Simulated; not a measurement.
{"formula": "ScAgAu2Zn2", "space_group": "P-3m1", "property": "optical response and colour of a metal", "method": {"name": "r²SCAN", "program": "dft", "known_error": "In our tests on 21 metals, its reflectance near 633 nm missed the measured one by 4 percentage points in the median, but by 19 to 28 in copper, TiN and AuAl₂, and in an earlier test by 38 in VN."}, "notes": ["The spectrum is that of independent particles, without local fields or spin–orbit coupling. The free electrons' damping isn't calculated, but taken as 0.1 eV. The transitions between bands are smeared by 0.1 eV, and their lifetimes, which would smooth peaks and dips, are left out.", "A reflectance is a flat surface's at normal incidence, and the colour is that of its mirror reflection in daylight. They and ε are means over polarisations. The film is free-standing and has that mean ε, and the sunlight is AM1.5G. The sphere is far smaller than the wavelength, and a value for a range is a mean over photon energy.", "r²SCAN puts the filled d bands of Au too high, so any transitions from them begin too low, in a true metal by some tenths of an eV.", "The lowest plasmon is taken as the first energy at which ε₁ rises through zero with an ε₂ under 2, or under 5 if that zero is sharp. The strongest peak of energy loss can lie far higher. Over 8 eV ε₁ often grazes zero, so the plasmon can be many eV wide, and another zero could have counted. Its energy hasn't been tested against measurement."], "values": {"unscreened_plasma_energy_of_free_electrons_eV": 5.86, "least_unscreened_plasma_energy_over_polarisations_eV": 5.36, "polarisation_of_plasmon_and_onset": "across c", "lowest_plasmon_eV": 10.92, "interband_onset_eV": null, "reflectance_percent": {"450 nm": 50, "550 nm": 59, "633 nm": 64, "650 nm": 66}, "permittivity_at_633_nm": {"ε1": -10, "ε2": 13}, "interband_ε2": {"0.5 eV": 98, "0.75 eV": 55, "1 eV": 30, "1.25 eV": 29, "1.5 eV": 22, "2 eV": 12, "3 eV": 8.3, "5 eV": 6.0}, "plasmonic_quality_−ε1/ε2_at_633_nm": 0.79, "colour_CIELAB": {"L*": 82, "a*": 0, "b*": 8, "C*": 8}, "sunlight_absorbed_by_an_opaque_piece_percent": 31, "daylight_through_a_10_nm_film_percent": 33, "width_of_hyperbolic_range_eV": 0.0, "absorption_of_a_small_sphere_in_water_um2_per_um3": {"400 to 700 nm": 23, "700 to 1350 nm": 3.7}, "mean_interband_ε2_from_800_to_2500_nm": 42}, "structure": {"cell": {"a": 4.459, "c": 5.965}, "sites": [["Sc", "1a", 0, 0, 0], ["Ag", "1b", 0, 0, 0.5], ["Au", "2d", "1/3", "2/3", 0.2427], ["Zn", "2d", "1/3", "2/3", 0.7156]], "relaxed_in": "r²SCAN", "starting_structure": "a calculated one from the Alexandria database"}, "ground_state": {"method": "r²SCAN", "program": "dft", "energy_above_hull_meV_per_atom": 21, "magnetic_order": "none"}, "notes_on_the_results": {"notes": ["The free electrons' plasma energy is 5.86 eV (6.1 across c and 5.4 along c). The plasmon is given for light polarised across c, where the crystal conducts best. That polarisation's ε₁ first rises through zero at 3.09 eV, but with an ε₂ of 8.8 that is too damped to count as a plasmon. The lowest zero that is sharp, or has little loss, is the plasmon at 10.92 eV.", "Up to 8 eV, the mean ε₂ of the transitions between bands has local peaks of 105 at 0.4 eV and 13 at 4.2 eV. For light polarised across c, the ε₂ of the transitions between bands is already over 1 at 0.3 eV, the lowest energy that is looked at, so no onset is given. A clear window, in which it stays under 1 just above the plasmon, is looked for only where the plasmon lies under 5 eV.", "At 633 nm, by axis, ε is −6.1 + 9.9i across c and −18 + 19i along c. Depending on the polarisation, it reflects 58% across c and 74% along c, a contrast of 16 points.", "Between 0.5 and 5 eV, a small sphere of it in water absorbs with its most prominent peak at 3.40 eV, where its cross-section for each volume is 46 μm² per μm³ and ε is −3.6 + 5.7i for the polarisation that absorbs most. By 5 eV that cross-section has risen further, to 85. The sphere's plasmon needs ε₁ near −3.5 and a small ε₂.", "From 3.36 eV to 4.12 eV, ε₁ is negative for one polarisation and positive for another, and that is the widest of several such stretches. But to count as hyperbolic it has to be larger in size than ε₂ in both, and no such range is 0.05 eV wide. Within that stretch it comes nearest at 3.68 eV, where ε is 2.4 + 9.5i across c and −1.5 + 5.6i along c."]}, "run_times": {"this_property": ["r²SCAN single point with independent-particle optics (6 atoms, 800 k-points, 84 bands, k·p interpolation between the k-points): 72 s on 4 vCPUs (AMD EPYC)."]}}